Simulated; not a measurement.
{"formula": "LiCu3TiS4", "space_group": "P-43m", "property": "the gap's shift by zero-point motion and by warming, and its slope", "method": {"name": "the gap with temperature, starting from the crystal as relaxed in r²SCAN", "program": "VASP 6.6.1; our DFT code; the learned potential PET-OMAD; the learned potential PET-MAD", "settings": {"functional": "r2SCAN"}, "run_in": "r²SCAN", "by_quantity": ["band gap: r²SCAN's gap plus its shift to 300 K, by r²SCAN's harmonic phonons, and in part a learned potential's expansion of a structure that it relaxed and DFT didn't", "slope of the gap with temperature, zero-point shift of the gap: r²SCAN's harmonic phonons, and in part a learned potential's expansion of a structure that it relaxed and DFT didn't"], "in_general": "Second-order perturbation theory (Allen, Heine and Cardona, non-adiabatic) shifts the ground state's band edges by PBEsol's or r²SCAN's harmonic phonons, corrected for long polar waves. Thermal expansion comes from a learned potential, which relaxes the crystal itself, and its effect from the ground state's method. Anharmonicity, spin–orbit coupling and excitons are omitted. PBE's zero-point shifts mostly lie within 25% of measured ones (Miglio and others, 2020), and slopes are usually too gentle. A run that names no functional takes r²SCAN where the tool allows that for the crystal, and otherwise PBEsol. In our tests on 15 crystals, r²SCAN's zero-point shifts were 40% over measured ones at the median. PBEsol's shifts are ABINIT's or Quantum ESPRESSO 7.5's, with our own pseudopotentials. r²SCAN's are VASP's, from displaced supercells. Our scripts join the sums and work out α, the expansion, supercells' force constants and, outside ABINIT, the longest waves."}, "caution": "Some of these results are doubtful; see the notes after them.", "structure": {"cell": {"a": 5.475}, "sites": [["Li", "1a", 0, 0, 0], ["Cu", "3c", 0, 0.5, 0.5], ["Ti", "1b", 0.5, 0.5, 0.5], ["S", "4e", 0.2603, 0.2603, 0.2603]], "relaxed_in": "r²SCAN", "starting_structure": "a calculated one, made by putting other elements into a structure from the Materials Project or the Crystallography Open Database and relaxing it with the learned potential PET-OMat"}, "values": {"zero-point_shift_of_the_gap_with_r²SCAN's_phonons_in_meV": -92, "shift_of_the_gap_at_300_K_from_the_static_crystal's_with_r²SCAN's_phonons_in_meV": -142, "change_of_the_gap_with_temperature_near_300_K_with_r²SCAN's_phonons_in_meV/K": -0.285, "change_of_the_gap_with_temperature_near_300_K_at_a_fixed_lattice_with_r²SCAN's_phonons_in_meV/K": -0.275, "zero-point_shift_of_the_gap_at_a_fixed_lattice_with_r²SCAN's_phonons_in_meV": -90, "shift_of_the_gap_at_300_K_at_a_fixed_lattice_with_r²SCAN's_phonons_in_meV": -138, "band_gap_at_300_K_with_r²SCAN's_phonons_in_eV": 1.58, "Fröhlich_coupling_α_of_the_more_strongly_coupled_carrier_with_r²SCAN's_phonons": 0.8}, "notes_on_the_results": {"notes": ["The gap with temperature, by the non-adiabatic theory of Allen, Heine and Cardona in VASP, with r²SCAN's electrons and harmonic phonons in the ground state's own cell. Between the ground state's band edges this calculation has a gap of 1.74 eV.", "At a fixed lattice, zero-point motion moves the valence edge (at R) by +34 meV and the conduction edge (at X) by −56, and so the gap by −90. At 300 K these are +52, −86 and −138 meV.", "For comparison, the long-range field of polar phonons alone would bind a hole by 26 meV (α = 0.57, with ⟨√m⟩² = 0.9 electron masses), and an electron by 35 meV (α = 0.77, with ⟨√m⟩² = 1.7 electron masses). That is Fröhlich's αħω, with ε∞ = 6.4, ε₀ = 8.1 and a mean polar phonon of 45 meV. The Born charges and ε∞ are by perturbation theory in our DFT code, with r²SCAN.", "The phonons' mean energy is 28 meV. The atoms' root mean square displacements along one axis at 0 and 300 K are, in pm: Li 9.6 and 13.9; S 5.1 and 9.5; Ti 4.0 and 7.7; Cu 5.1 and 11.8.", "The thermal expansion is by the quasi-harmonic approximation to first order, in the learned potential PET-OMAD, on a structure that the potential relaxed and DFT didn't. Put on the ground state's own cell, it changes the volume by +0.89% at 0 K and +1.60% at 300 K. In r²SCAN that moves the gap by −2 and −4 meV, with a slope of −0.010 meV/K near 300 K. A second learned potential, PET-MAD, gives its own expansion, likewise of a structure that it relaxed, by which the gap in r²SCAN moves by −2 and −3 meV, with a slope of −0.009 meV/K. Such potentials' expansions are typically 10 to 20% off measurement.", "In all, the gap lies −92 meV from the static crystal's at 0 K, and −142 meV at 300 K. Near 300 K it changes by −0.285 meV/K: −0.275 by vibrations and −0.010 by expansion. With r²SCAN's static gap of 1.72 eV, that leaves 1.58 eV at 300 K.", "The phonons were calculated in one supercell, of 72 atoms and with one wave vector for its electrons, and interpolated to a mesh of 16×16×16, with a correction for longer polar waves. Halving that mesh moves the shifts at 0 and 300 K by 3 and 2 meV, and the slope by 0.00 meV/K. The interpolation has the atoms' dipoles but not their quadrupoles, which overstates the piezoelectric coupling to sound, and can steepen the gap's fall by a few hundredths of a meV/K."], "on_the_method": {"caveats": ["A second learned potential, PET-MAD, gives its own expansion, likewise of a structure that it relaxed, by which the gap in r²SCAN moves by −2 and −3 meV, with a slope of −0.009 meV/K. Such potentials' expansions are typically 10 to 20% off measurement."]}}, "run_times": {"this_calculation": ["Our DFT code, r²SCAN single point, 8 runs (9 atoms): from 8 s (5×5×5 k-mesh) to 11 s (256 k-points) on 4 vCPUs (Intel Xeon), summing to 81 s.", "Our DFT code, r²SCAN DFPT permittivity and Born charges with their ground state (9 atoms, 5×5×5 k-mesh, further k-points of its own for the field's response): 33 s on 4 vCPUs (Intel Xeon).", "The learned potential PET-OMAD, relaxation, and quasi-harmonic phonons in supercells (9-atom unit cell): 39 s on 4 vCPUs (AMD EPYC).", "Our DFT code, r²SCAN single point with band energies, 8 runs (9 atoms, 54 k-points): from 5 s (bands at 2 k-points) to 11 s (bands at 19 k-points) on 4 vCPUs, summing to 71 s.", "The learned potential PET-MAD, relaxation, and quasi-harmonic phonons in supercells (9-atom unit cell): 59 s on 4 vCPUs (AMD EPYC)."]}}